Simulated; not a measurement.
{"formula": "AgAsOS", "space_group": "P2_1", "property": "orbital make-up of the electronic states", "method": {"name": "r²SCAN, with Löwdin's projections of the states", "program": "our DFT code", "known_error": "In our tests on 61 crystals, our DFT code and VASP agreed within 0.05 eV on a centre and 1 point on a share nine times in ten, but another choice of orbitals often changes a share by 10 to 60% of itself, and typically moves a centre by 0.1 eV, or by 0.3 for an early metal's d and 0.7 for a metal's p."}, "notes": ["Our DFT code projects the states on free atoms' orbitals, made orthogonal by Löwdin's method, and our own script averages over energy, so counts and shares are approximate.", "A shell's centre is the mean energy of the middle 80% of its filled states, over all its element's atoms, and its marks are the means around their 10% and 90% points. Its count includes its share of the bonds, so a formally empty shell has one too.", "What a shell has below the lowest energy that is counted, as in the 2s bands of N, O and F, is left out, so its count can be short.", "Energies are from the valence-band top, and states are counted down to −12 eV, or −17 for As 4s. A shell may have gaps between its marks, so its centre is a mean and needn't be a level. Weight in a distant band can pull a mark far out, and the centre too.", "The shares of the highest filled and the lowest empty state are means over any states that are degenerate with them. Those within 0.3 eV can differ, since a flatter band nearby can outweigh that state.", "The remaining notes are on the crystal's structure and ground state.", "r²SCAN puts Cu's and Ag's filled d levels too high, so such a compound's gap is typically 0.6 to 1.1 eV too narrow, and can close."], "caution": "Some of these results are doubtful; see the notes after them.", "structure": {"cell": {"a": 6.328, "b": 4.58, "c": 11.564, "beta": 98.45}, "sites": [["Ag", "2a", 0.028, 0, 0.2024], ["Ag", "2a", 0.3717, 0.6631, 0.9495], ["As", "2a", 0.1645, 0.3381, 0.4767], ["As", "2a", 0.4237, 0.051, 0.7129], ["O", "2a", 0.0827, 0.9628, 0.4762], ["O", "2a", 0.3302, 0.3524, 0.6156], ["S", "2a", 0.1303, 0.9922, 0.8013], ["S", "2a", 0.3861, 0.8477, 0.1513]], "relaxed_in": "r²SCAN", "starting_structure": "a calculated one from the Open Quantum Materials Database"}, "values": {"filled_shells": {"Ag 4d": {"electrons_per_atom": 9.8, "centre_eV": -3.36, "lower_mark_eV": -4.7, "upper_mark_eV": -1.8}, "As 4s": {"electrons_per_atom": 1.5, "centre_eV": -8.93, "lower_mark_eV": -14.1, "upper_mark_eV": -1.9}, "As 4p": {"electrons_per_atom": 1.9, "centre_eV": -4.43, "lower_mark_eV": -7.4, "upper_mark_eV": -1.4}, "O 2p": {"electrons_per_atom": 4.8, "centre_eV": -4.48, "lower_mark_eV": -8.3, "upper_mark_eV": -2.1}, "S 3p": {"electrons_per_atom": 4.7, "centre_eV": -2.94, "lower_mark_eV": -5.6, "upper_mark_eV": -0.6}}, "shares_within_0.3_eV_of_the_valence_band_top_percent": {"S 3p": 56, "Ag 4d": 28, "As 4p": 5, "O 2p": 3, "As 4s": 2, "the rest": 7}, "shares_within_0.3_eV_of_the_conduction_band_bottom_percent": {"As 4p": 25, "S 3p": 10, "Ag 4d": 3, "O 2p": 3, "the rest": 57}, "shares_of_the_highest_filled_state_percent": {"S 3p": 56, "Ag 4d": 28, "As 4p": 6, "O 2p": 2, "As 4s": 2, "the rest": 6}, "shares_of_the_lowest_empty_state_percent": {"As 4p": 21, "S 3p": 6, "Ag 4d": 4, "O 2p": 3, "the rest": 67}}, "ground_state": {"method": "r²SCAN", "program": "our DFT code", "energy_above_hull_meV_per_atom": 46, "magnetic_order": "none"}, "notes_on_the_results": {"notes": ["The rest of the states lies in shells that aren't named, such as most elements' outer s, or in no orbital, as between the atoms. At the conduction-band bottom it is so large that the named shells are a poor description. Most metals' empty p shells aren't projected on, so their neighbours' counts and shares take in part of that weight."]}, "run_times": {"this_property": ["Our DFT code, r²SCAN single point with density of states (16 atoms, 72 k-points, 540-point k-mesh for the density of states): 67 s on 16 vCPUs (AMD EPYC)."]}}